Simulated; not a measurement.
{"property": "capture of carriers at a defect's level", "host": "monoclinic HfO₂", "formula": "HfO2", "space_group": "P2_1/c", "defect": "Au on a site of Hf", "symbol": "Au_Hf", "level": "(-2/-3)", "series": ["Capture at the levels of Au_Hf in monoclinic HfO₂", "Capture at the (-2/-3) level of Au_Hf in monoclinic HfO₂, alone and with a neighbouring defect", "Capture at the (-2/-3) level of defects on a site of Hf in monoclinic HfO₂", "Capture at the (-2/-3) level of Au on a cation's site, in several hosts"], "method": "Every value is calculated by DFT, and not measured, in our plane-wave PAW DFT code. Each is under its method's name: the screened hybrid HSE06; DD-r²SCAN, which is r²SCAN with a share of 1/ε∞ = 0.22 of unscreened exact exchange; the middle-range hybrid HISS; or plain r²SCAN, whose gap is too narrow. The cell has 144 sites, on r²SCAN's lattice, with one mean-value k-point and smooth cutoffs centred on 510 eV (HSE06 and HISS) and 540 eV (DD-r²SCAN and r²SCAN). Each charge's start came from a search of many sites, shapes and spins in r²SCAN and HSE06. HSE06 relaxed those starts. To find two states that a downhill path joins, one charge's structure is then given the other charge and relaxed. Each method relaxed both states at those spins, and followed each along the line through the minima, with closed shells kept unpolarised. Lower electronic states were searched for at both minima's structures, and not at the other points. The points take a looser SCF tolerance than the default, which moved a test's energy by under 0.2 meV. Where the carrier leaves its orbital on the defect, the difference of the two curves is extended as a straight line. Levels have Kumagai and Oba's correction (Phys. Rev. B 89, 195205), and count from that method's own band edges. The ions beyond the cell are added, as a second vibration that a point charge displaces, to the relaxation energies, Huang–Rhys factors, light, barriers and cross-sections. Cross-sections follow Alkauskas, Yan and Van de Walle (Phys. Rev. B 90, 075202), on each method's anharmonic curves. All take HSE06's electron–phonon coupling with the bands within 26 meV of the edge, uncorrected for the cell's charge, and a point charge's Sommerfeld factor at HSE06's harmonic mean mass. That analysis is by our own code. There is no spin–orbit coupling, dispersion term, vibrational entropy or narrowing of the gap by vibrations.", "lab_check": {"result": "This kind missed most of the marks that were set before it was compared with measurements. Only its levels passed. The figures are HSE06's, mostly for Si, Ge and GaN, and no gate oxide or silicon nitride was checked.", "levels": "Passed in HSE06 and DD-r²SCAN, and missed in the other two. 55 of 57 were found, and missed by 0.13 eV on average (10% of the gap), and by up to 0.67. DD-r²SCAN's missed by 0.13, HISS's by 0.18 and r²SCAN's by 0.28. Differences within a host missed by 0.14 eV, which is 90% of their mean size, though those over 0.2 eV had the right sign in 93% of pairs. The only three in oxides (Ga₂O₃ and ZnO) were all about 0.4 eV too shallow (34 to 71% of their depth). HSE06's gaps of GaN and AlN are 8% too narrow, and the other hybrids' 5 to 16% too wide. Oxides' gaps may be further off.", "relaxation_energies": "Missed. 20 were too large by 0.17 eV on average (53% of the measured mean), as an offset and not a factor, and the other hybrids' were larger still. In GaN about 0.07 eV of that comes from how the measured ones are defined. Changes within a host were good to 28%, and those over 0.1 eV had the right sign in 96% of pairs. Ten phonon energies were 37% too low, largely as they leave out the ions beyond the cell.", "light": "Missed. All 16 energies were too low, by 0.45 eV on average (17%; DD-r²SCAN's missed by 12% and HISS's by 11%) and by up to 1.3 in ZnO, though changes over 0.2 eV within a host all had the right sign. Ten widths in GaN were within 11% on average, but their order was unreliable.", "cross_sections": "Missed badly. 30 of 44 got a value. The 16 that release under three times their relaxation energy were off by a median factor of 10, and by up to 10⁵. The other 14 were off by a median factor of about 6,000, and by up to 10¹⁰ or more, nearly all too low, as were all 7 at attractive centres.", "barriers": "Missed. The cross-sections' own had a value for only 11, which missed by 0.02 eV on average, or as much as their size. Of the 16 classical barriers on the curves, 8 were under 0.1 eV, and the rest were 0.12 to 2.3 eV. So a high barrier or a small cross-section here doesn't show that the real capture is slow."}, "known_error": "A random sample, of 69 levels of 25 defects, was repeated in HSE06 in a cell about twice as large, at one k-point. In gaps over 2 eV the levels moved by 0.3% of the gap on average, the relaxation energies by 1.5% of their mean and the barriers by 5% of theirs. In narrower gaps those were 1.3%, 7% and 27%, the last mostly in a few cases. Cross-sections typically moved under twofold, but at worst by over 10⁵ (in Ge). By the later, fuller set of those repeats, about one in nine distances between the minima, and one in seven Huang–Rhys factors, moved by 10% or more. Searching 26 crossings in all coordinates changed their barriers by about 20% of their mean, and lowered 5 by over 0.1 eV. In a small cell, VASP's HSE06 repeated 172 sums of the two relaxation energies to 0.3% of their mean in the wider gaps, and to 0.5% in the narrower. In one more it ended in another electronic state, and was 55% higher. A barrier that rests on an extended curve is rough. Searching 47 defects again, with three times the random moves, found a state that was over 0.1 eV lower at 5 of their 154 stable charges (3%), all in oxides.", "definitions": "Q is the mass-weighted distance along the straight line from the higher charge's minimum (x = 0) to the lower's (x = 1). A charge's relaxation energy is its energy at the other's structure above its own minimum. Its phonon energy is from the cell's curvature along Q about that minimum, and its Huang–Rhys factor counts the phonons in its relaxation. A barrier on the curves is the least classical energy at which the two states meet, with the carrier at its band's edge. Tunnelling or a crossing off the line can make a real activation energy far lower, and a repulsive centre's field adds to it. Marcus's is (released − λ)²/4λ, for the mean relaxation energy λ, where the two are within twofold. A capture is inverted if it releases more than the final charge's relaxation energy. Light's energies are vertical ones, between the level and that band's edge. They're given where they lie in the gap and both charges keep the carrier on the defect, and don't show that it glows. A width is at half height, for a Gaussian. It takes one vibration along the line for all those in the cell, and so is narrower than they would give wherever soft and stiff ones both take part. A cross-section is for direct capture by many phonons alone, into one final structure, and is the coefficient over √(3kT/m), with the density-of-states mass. It leaves out capture through excited or hydrogen-like states, other vibrations, Auger capture and light, so a real one can be far larger. The carrier is taken to be in its band, though many oxides trap holes by themselves. A host's atom between the sites, with an empty site beside it, has sometimes just swung aside by about 1 Å, with its bonds whole. A small v is a vacancy.", "notes_with_values_in_HSE06_unless_they_name_another_method": ["In this host HSE06 traps a hole with no defect, about 0.11 eV from its band's edge. So a defect binds one only by as much as its level is deeper than that.", "Some of these results are doubtful; see the notes after them."], "band_gap_eV": {"HSE06": 5.72, "DD-r²SCAN": 6.58, "HISS": 6.58, "r²SCAN": 4.59}, "level_above_valence_band_eV": {"HSE06": 3.58, "DD-r²SCAN": 4.08, "HISS": 4.33, "r²SCAN": 2.82}, "distance_between_the_minima_u½Å": {"HSE06": 13.56, "DD-r²SCAN": 13.47, "HISS": 13.16, "r²SCAN": 13.84}, "longest_move_of_an_atom_Å": {"HSE06": 0.9, "DD-r²SCAN": 0.89, "HISS": 0.87, "r²SCAN": 0.96}, "part_of_each_relaxation_energy_from_ions_beyond_the_cell_eV": 0.28, "states": [{"charge": -2, "net_spin_μB": 1, "structure_in_HSE06": "One Au lies 0.67 Å from a 7-fold site of Hf, with 4 O at 2.05 to 2.22 Å.", "relaxation_energy_eV": {"HSE06": 2.13, "DD-r²SCAN": 2.24, "HISS": 2.38, "r²SCAN": 1.93}, "phonon_energy_meV": {"HSE06": 20, "DD-r²SCAN": 20, "HISS": 20, "r²SCAN": 19}, "Huang_Rhys_factor": {"HSE06": 97.0, "DD-r²SCAN": 100.0, "HISS": 110.0, "r²SCAN": 89.0}}, {"charge": -3, "net_spin_μB": 0, "structure_in_HSE06": "One Au lies between the sites, with 2 O at 1.98 to 2.00 Å and 1 Hf at 2.82 Å. A 7-fold site of Hf is empty, 1.20 Å from the Au.", "relaxation_energy_eV": {"HSE06": 1.64, "DD-r²SCAN": 1.66, "HISS": 1.71, "r²SCAN": 1.54}, "phonon_energy_meV": {"HSE06": 17, "DD-r²SCAN": 17, "HISS": 17, "r²SCAN": 18}, "Huang_Rhys_factor": {"HSE06": 82.0, "DD-r²SCAN": 83.0, "HISS": 86.0, "r²SCAN": 75.0}}], "electron_capture": {"reaction": "Au_Hf(-2) + e⁻ → Au_Hf(-3)", "centre": "repulsive", "energy_released_eV": {"HSE06": 2.14, "DD-r²SCAN": 2.5, "HISS": 2.24, "r²SCAN": 1.76}, "barrier_on_the_curves_eV": {"r²SCAN": 0.03}, "Marcus's_barrier_eV": {"HSE06": 0.01, "DD-r²SCAN": 0.04, "HISS": 0.0, "r²SCAN": 0.0}, "emitted_light_eV": {"HSE06": 0.5, "DD-r²SCAN": 0.83, "HISS": 0.54, "r²SCAN": 0.22}, "its_width_at_0_K_eV": {"HSE06": 0.38, "DD-r²SCAN": 0.38, "HISS": 0.38}, "absorbed_light_that_frees_the_carrier_eV": {"HSE06": 4.27, "DD-r²SCAN": 4.74, "HISS": 4.62, "r²SCAN": 3.69}, "doubts_on_the_cross_section": "In HSE06, DD-r²SCAN and HISS the curves cross close to the minimum at which the coupling was taken, where a coupling that is linear in the move vanishes, so the cross-section may be off tenfold or more, mostly by being too small.", "direct_multiphonon_cross_section_at_300_K_cm²": {"HSE06": 7.3e-22, "DD-r²SCAN": 1.1e-23, "HISS": 5.9e-22}, "its_range_among_the_hybrids_in_decades": 1.8, "in_HSE06": {"coupling_eV_per_u½Å": 0.0093, "coupling_taken_at": "Au_Hf(-2)", "Sommerfeld_factor_at_300_K": 0.00016, "coefficient_at_300_K_cm³_per_s": 6.8e-15, "cross_section_cm²": {"150 K": 2.3e-23, "450 K": 4.8e-21}, "its_activation_energy_near_300_K_eV": 0.12}}, "hole_capture": {"reaction": "Au_Hf(-3) + h⁺ → Au_Hf(-2)", "centre": "attractive", "energy_released_eV": {"HSE06": 3.58, "DD-r²SCAN": 4.08, "HISS": 4.33, "r²SCAN": 2.82}, "barrier_rests_on_an_extended_curve_in": "HSE06, DD-r²SCAN and HISS", "barrier_on_the_curves_eV": {"r²SCAN": "not found, as the level stops moving"}, "Marcus's_barrier_eV": {"HSE06": 0.38, "DD-r²SCAN": 0.58, "HISS": 0.64, "r²SCAN": 0.17}, "emitted_light_eV": {"HSE06": 1.45, "DD-r²SCAN": 1.84, "HISS": 1.95, "r²SCAN": 0.89}, "absorbed_light_that_frees_the_carrier_eV": {"HSE06": 5.22, "DD-r²SCAN": 5.75, "HISS": 6.04, "r²SCAN": 4.37}, "doubts_on_the_cross_section": "A value over 1.4e-14 cm² passes what s-wave scattering allows at 300 K, so it only shows that the capture is very fast.", "direct_multiphonon_cross_section_at_300_K_cm²": {"HSE06": 8.3e-14, "DD-r²SCAN": 1.2e-15, "HISS": 3.5e-16}, "its_range_among_the_hybrids_in_decades": 2.4, "in_HSE06": {"coupling_eV_per_u½Å": 0.011, "coupling_taken_at": "Au_Hf(-2)", "Sommerfeld_factor_at_300_K": 45.0, "coefficient_at_300_K_cm³_per_s": 5.5e-07, "cross_section_cm²": {"150 K": 6.3e-14, "450 K": 1.1e-13}, "its_activation_energy_near_300_K_eV": 0.02}}, "agreement_between_methods": {"the_level_lies": {"in the gap's upper half": "HSE06, DD-r²SCAN, HISS and r²SCAN"}, "the_lower_barrier_on_the_curves_is": {"neither, within 0.05 eV or both too high": "HSE06", "the hole's": "DD-r²SCAN", "the electron's": "HISS"}, "the_electron's_capture_is": {"inverted": "HSE06, DD-r²SCAN, HISS and r²SCAN"}, "the_hole's_capture_is": {"inverted": "HSE06, DD-r²SCAN, HISS and r²SCAN"}, "range_of_λ_among_the_hybrids_as_percent_of_its_mean": 8}, "atoms_in_HSE06": {"orbital_that_takes_the_carrier": "By Löwdin's projections at x = 0.5 and one k-point, which can make like atoms differ, it has 53% on Au1 (mostly d), 12% on O2 (mostly p), 10% on O1 (mostly p), 6% on O4 (mostly p) and 5% on O3 (mostly p), and 1% on the half of the atoms that is furthest from the defect.", "bonds_and_near_distances_that_change_most_Å_from_-2_to_-3": ["O4–Au1 2.221 → 3.107", "Hf2–O2 3.810 → 2.958", "Hf1–Au1 3.487 → 2.822", "O3–Au1 2.087 → 2.665", "Hf1–O6 2.274 → 2.375", "Hf1–O2 2.065 → 2.161"], "columns": "atom | place at x = 0, in Å from the defect's middle | move to x = 1, in Å | moments at x = 0 and 1, in μB | Bader charges likewise", "nearest_atoms": ["Au1 | 0.00 0.00 0.00 | -0.84 -0.06 -0.27 | 0.55 0.00 | 0.98 0.44", "O1 | -0.85 1.87 0.05 | 0.08 0.01 0.08 | 0.09 0.00 | -1.23 -1.23", "O2 | -1.58 -1.00 -0.89 | 0.35 -0.72 -0.41 | 0.11 0.00 | -1.24 -1.21", "O3 | 1.05 -1.56 0.91 | -0.03 0.04 0.05 | 0.07 0.00 | -1.30 -1.36", "O4 | 1.51 1.18 1.13 | 0.05 0.07 0.08 | 0.12 0.00 | -1.31 -1.37", "O5 | -0.46 0.72 -2.72 | 0.00 0.01 -0.07 | 0.00 0.00 | -1.30 -1.30", "Hf1 | -2.10 -0.33 -2.77 | 0.05 -0.07 -0.03 | 0.00 0.00 | 2.75 2.72", "O6 | -3.27 1.22 -1.58 | 0.01 0.02 0.00 | 0.00 0.00 | -1.41 -1.42", "O7 | -1.01 -1.91 -3.48 | 0.10 0.11 -0.22 | 0.00 0.00 | -1.36 -1.34", "Hf2 | 0.74 -2.95 -3.20 | -0.02 0.03 0.02 | 0.00 0.00 | 2.76 2.76"]}, "curves_in_HSE06": {"columns": "x | Q in u½Å | the cell's energy in eV above its own minimum, of Au_Hf(-2) | of Au_Hf(-3). Brackets mark a point that the curve leaves out, as one charge's electrons are changing their state there or before it, and a dash one that wasn't obtained.", "points": ["-0.48 | -6.51 | 2.624 | 4.388", "-0.36 | -4.93 | 1.420 | 3.165", "-0.25 | -3.36 | 0.621 | 2.306", "-0.14 | -1.87 | 0.181 | 1.759", "0.00 | 0.00 | 0.000 | 1.354", "0.12 | 1.69 | 0.121 | 1.174", "0.25 | 3.39 | 0.427 | 1.085", "0.38 | 5.08 | 0.818 | 1.000", "0.50 | 6.78 | 1.203 | 0.848", "0.62 | 8.47 | 1.528 | 0.609", "0.75 | 10.17 | (1.671) | 0.330", "0.88 | 11.86 | (1.699) | 0.096", "1.00 | 13.56 | (1.842) | 0.000", "1.16 | 15.67 | (2.284) | 0.185", "1.28 | 17.33 | (2.879) | 0.609", "1.42 | 19.22 | (3.819) | 1.387", "1.57 | 21.35 | (5.116) | 2.559"]}, "host_crystal": {"primitive_cell_Å": ["5.1136 0.0000 -0.0068", "0.0000 5.1816 0.0000", "-0.8647 0.0000 5.2237"], "supercell_matrix": [[-1, 2, -1], [1, 2, 1], [2, -1, -1]], "nearest_image_Å": 12.4, "means_over_directions_in_r²SCAN": {"optical_permittivity": 4.55, "static_permittivity": 17.6, "mean_longitudinal_optical_phonon_meV": 83}, "masses_of_one_band_and_valley_in_HSE06": {"electron": {"density_of_states": 1.6, "harmonic_mean": 1.3}, "hole": {"density_of_states": 3.1, "harmonic_mean": 2.7}}}, "notes_on_the_results": {"notes_with_values_in_HSE06_unless_they_name_another_method": ["In Au_Hf(-3), Au has left its site.", "When the lowest Au_Hf(-3) was given a hole, it relaxed to a state 0.44 eV above the lowest Au_Hf(-2).", "In HSE06, DD-r²SCAN, HISS and r²SCAN the carrier changes its orbital on the defect between the minima. The curves keep to one orbital, so barriers beyond that change are less sure.", "In HSE06, DD-r²SCAN, HISS and r²SCAN an atom moves by over 0.6 Å, so one straight vibration describes the change only roughly.", "In r²SCAN the level stops moving along the line before it reaches the valence band. An excited state, which an extended curve may follow, or other motions could still take it there, so this doesn't show that holes are captured slowly."]}, "run_times": ["HSE06 relaxation and search for lower electronic states in our DFT code, 4 runs (144 atoms): 28 to 57 s each on one H200.", "HSE06 in our DFT code: both charges' relaxations, the points of both curves, and the searches for lower electronic states (144 atoms): 288 s on one H200.", "HSE06 relaxation of the perfect supercell, and band edges in the primitive cell, in our DFT code (144 atoms): 19 s on one H200.", "HSE06 electron–phonon couplings with the band edges in our DFT code (144 atoms): 150 s on one H200.", "DD-r²SCAN in our DFT code: both charges' relaxations, the points of both curves, and the searches for lower electronic states (144 atoms): 341 s on one H200.", "DD-r²SCAN relaxation of the perfect supercell, and band edges in the primitive cell, in our DFT code (144 atoms): 17 s on one H200.", "HISS in our DFT code: both charges' relaxations, the points of both curves, and the searches for lower electronic states (144 atoms): 332 s on one H200.", "HISS relaxation of the perfect supercell, and band edges in the primitive cell, in our DFT code (144 atoms): 49 s on one H200.", "r²SCAN in our DFT code: both charges' relaxations, the points of both curves, and the searches for lower electronic states (144 atoms): 1,174 s on 32 vCPUs (Intel Xeon).", "r²SCAN relaxation of the perfect supercell, and band edges in the primitive cell, in our DFT code (144 atoms): 20 s on 32 vCPUs (AMD EPYC)."]}